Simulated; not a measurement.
{"material": "GaN with Gd on 41.7% of the cation sites, stress-free", "series": ["GaN with 20 X on cation sites, in a cell of 48 formula units, stress-free: the element X changes", "GaN with n Gd on cation sites, in a cell of 48 formula units, stress-free: the number n changes"], "method": "Plane-wave PAW DFT in our DFT code, with static nuclei, in a neutral periodic cell of 48 formula units, Ga28Gd20N48. Structures were searched with the learned potential PET-MAD, which also proposed the steps, and relaxed on r²SCAN+rVV10's forces at the k-point (¼, ¼, ¼). Values in r²SCAN, PBEsol and LDA are each relaxed again in that functional, on its own lattice, and HSE06's are single points on the r²SCAN+rVV10 structures. Energies, gaps and charges are taken on four k-points that include Γ, after a search for lower electronic states, which also tries spin in the main method, and in the others if the gap is narrow. A gap is between the last filled and the first empty level there, a defect's included. The smooth cutoff is centred at 570 eV, or 510 eV in HSE06. The cell's size and c/a are free, and it keeps its hexagonal or cubic shape. The cations are in one fixed quasi-random arrangement. The 4f shell of Gd is held in the core. Coordinations are Hoppe's effective ones, with their weighted bond lengths. The layered structure is the wurtzite's own cell, relaxed with each column's mean buckling held at zero, so it needn't be a minimum. Rock salt and zinc blende have a quasi-random arrangement of their own. Two cells' levels are lined up by the mean electrostatic potential at their N atoms. There is no vibrational, surface or interface energy.", "known_errors": ["The checks against measurements give mean differences, for r²SCAN+rVV10 unless another method is named. Our marks were set beforehand. A value's is in brackets, and changes between compositions or stresses have to be within 50% of their size, with 80% going the right way.", "The lattice constant a, against AlScN and GaScN films: 0.8% off on 13 values (mark 1%); the changes are 31% off; 9 of 9 go the right way. This met our marks.", "The ratio c/a, against AlScN, AlBN, GaScN and ZnMgO films: 0.9% off on 20 values (mark 1.5%); the changes are 33% off; 12 of 12 go the right way. This met our marks.", "The HSE06 gap, against AlScN, AlBN, AlYN and ZnMgO films: 12% off on 13 values (mark 10%); the changes are 39% off; 7 of 8 go the right way. This missed our marks.", "The dopant's share past which rock salt is lower than wurtzite, against where it first appears in films: 33% off on 4 values (mark 25%). This missed our marks. It's 49% against 35 to 40% in AlScN, 37% against 58% in ZnMgO, and 19% against 30% in AlCrN.", "Other dopants weren't checked, nor the effects of vacancies or strain.", "VASP's r²SCAN+rVV10 differs by 1% on 7 energies (of 339 meV per formula unit on average).", "In undoped crystals, on 33 energies (of 350 meV per formula unit on average), the differences from the RPA are 3% for r²SCAN+rVV10, 5% for r²SCAN, 9% for PBEsol, 6% for LDA and 4% for HSE06.", "A doped cell's stress-free phases are searched twice, the second time harder. So a lower form may remain.", "Another quasi-random arrangement of the dopants changed 36 energies between phases by 5% on average, and 27 meV per formula unit at most."], "energy_over_the_wurtzite_phase_meV_per_formula_unit": {"layered hexagonal (held flat)": {"r²SCAN+rVV10": 202.6, "r²SCAN": 202.7, "PBEsol": 185.1, "LDA": 193.6, "HSE06": 200.0, "methods_agree_on_the_sign": "yes"}, "zinc blende": {"r²SCAN+rVV10": 69.8, "r²SCAN": 70.1, "PBEsol": 68.0, "LDA": 67.3, "HSE06": 76.3, "methods_agree_on_the_sign": "yes"}}, "lowest_of_these": {"r²SCAN+rVV10": "wurtzite", "r²SCAN": "wurtzite", "PBEsol": "wurtzite", "LDA": "wurtzite", "HSE06": "wurtzite"}, "changes": {"from": "GaN, stress-free", "the layered hexagonal (held flat) phase's energy over the wurtzite phase's, in meV per formula unit": {"r²SCAN+rVV10": -287.6, "r²SCAN": -292.7, "PBEsol": -283.0, "LDA": -293.4, "HSE06": -289.7, "methods_agree_on_the_sign": "yes"}, "the zinc blende phase's energy over the wurtzite phase's, in meV per formula unit": {"r²SCAN+rVV10": 56.1, "r²SCAN": 56.1, "PBEsol": 56.4, "LDA": 56.5, "HSE06": 57.4, "methods_agree_on_the_sign": "yes"}, "the wurtzite phase's gap, in eV": {"r²SCAN+rVV10": -0.42, "r²SCAN": -0.4, "PBEsol": -0.34, "LDA": -0.46, "HSE06": -0.55, "methods_agree_on_the_sign": "yes"}, "the wurtzite phase's last filled and first empty levels, in eV": {"HSE06": [-0.51, -1.06]}}, "phases": {"wurtzite": {"search": "PET-MAD relaxed 51 starts, of which 51 kept this phase, and r²SCAN+rVV10 refined 2.", "r²SCAN+rVV10": {"a_A": 3.466, "c_A": 5.4, "c_over_a": 1.558, "mean_u": 0.3894, "least_and_most_buckling_of_a_column_A": [0.33, 0.81], "volume_per_cation_site_A3": 28.08, "by_element": {"Ga": {"coordination": 3.9, "bond_A": 1.982, "bader_charge_e": 1.6}, "Gd": {"coordination": 4.0, "bond_A": 2.265, "bader_charge_e": 1.87}, "N": {"coordination": 3.5, "bond_A": 2.05, "bader_charge_e": -1.71}}}, "r²SCAN": {"a_A": 3.475, "c_A": 5.418}, "PBEsol": {"a_A": 3.464, "c_A": 5.392}, "LDA": {"a_A": 3.432, "c_A": 5.342}, "gap_eV": {"r²SCAN+rVV10": 1.95, "r²SCAN": 1.96, "PBEsol": 1.55, "LDA": 1.67, "HSE06": 2.71}}, "layered hexagonal (held flat)": {"r²SCAN+rVV10": {"a_A": 3.655, "c_A": 4.886, "c_over_a": 1.337, "mean_u": 0.5, "least_and_most_buckling_of_a_column_A": [0.0, 0.0], "volume_per_cation_site_A3": 28.27, "by_element": {"Ga": {"coordination": 3.4, "bond_A": 1.963, "bader_charge_e": 1.58}, "Gd": {"coordination": 4.6, "bond_A": 2.316, "bader_charge_e": 1.91}, "N": {"coordination": 3.2, "bond_A": 2.045, "bader_charge_e": -1.72}}}, "r²SCAN": {"a_A": 3.662, "c_A": 4.93}, "PBEsol": {"a_A": 3.653, "c_A": 4.847}, "LDA": {"a_A": 3.622, "c_A": 4.791}, "gap_eV": {"r²SCAN+rVV10": 1.41, "r²SCAN": 1.42, "PBEsol": 1.07, "LDA": 1.21, "HSE06": 2.1}, "last_filled_and_first_empty_levels'_shifts_from_the_wurtzite_phase_eV": {"HSE06": [0.54, -0.07]}}, "rock salt": {"search": "PET-MAD relaxed 51 starts, of which 33 kept this phase, and r²SCAN+rVV10 refined 3.", "not_found": "In r²SCAN+rVV10 it distorted past our own limit of 0.40 Å rms. It ended 0.63 Å rms from that lattice's sites. That end lies at +253.2 meV per formula unit from the wurtzite phase."}, "zinc blende": {"search": "PET-MAD relaxed 51 starts, of which 51 kept this phase, and r²SCAN+rVV10 refined 2.", "r²SCAN+rVV10": {"a_A": 4.821, "volume_per_cation_site_A3": 28.0, "by_element": {"Ga": {"coordination": 4.0, "bond_A": 1.98, "bader_charge_e": 1.59}, "Gd": {"coordination": 4.0, "bond_A": 2.266, "bader_charge_e": 1.85}, "N": {"coordination": 3.5, "bond_A": 2.047, "bader_charge_e": -1.7}}}, "r²SCAN": {"a_A": 4.836}, "PBEsol": {"a_A": 4.82}, "LDA": {"a_A": 4.773}, "gap_eV": {"r²SCAN+rVV10": 1.79, "r²SCAN": 1.81, "PBEsol": 1.38, "LDA": 1.5, "HSE06": 2.55}, "last_filled_and_first_empty_levels'_shifts_from_the_wurtzite_phase_eV": {"HSE06": [0.13, -0.04]}}}, "r²SCAN+rVV10_structure_of_the_wurtzite_phase": {"cell_A": [[10.397, 0.0, 0.0], [0.0, 12.005, 0.0], [0.0, 0.0, 10.8]], "fractional_positions": {"Ga": "0.0000 0.0076 0.9840; 0.1674 0.2373 0.9910; 0.9889 0.0115 0.5064; 0.1416 0.2565 0.5100; 0.9919 0.1698 0.7517; 0.1551 0.4094 0.7519; 0.9918 0.6681 0.2672; 0.1525 0.9216 0.2575; 0.9860 0.4935 0.5192; 0.9905 0.6704 0.7439; 0.1564 0.9201 0.7474; 0.3355 0.1760 0.2608; 0.5054 0.4070 0.2666; 0.5188 0.2496 0.5068; 0.5011 0.7516 0.9979; 0.5235 0.9240 0.2536; 0.5067 0.9089 0.7505; 0.8353 0.2501 0.9880; 0.6835 0.0020 0.5095; 0.8357 0.2517 0.5193; 0.6792 0.1630 0.7441; 0.8305 0.4153 0.7500; 0.6588 0.4935 0.9962; 0.8436 0.9073 0.2575; 0.6864 0.4989 0.5105; 0.8325 0.7417 0.5084; 0.6754 0.6665 0.7564; 0.8440 0.9192 0.7386", "Gd": "0.0071 0.1491 0.2445; 0.1558 0.4061 0.2467; 0.9900 0.4925 0.9768; 0.1399 0.7678 0.0158; 0.1448 0.7639 0.4894; 0.3342 0.9962 0.0118; 0.5061 0.2523 0.0003; 0.3384 0.0111 0.4703; 0.3247 0.1573 0.7307; 0.5117 0.4176 0.7316; 0.3332 0.4955 0.0061; 0.3384 0.6774 0.2469; 0.3271 0.4880 0.4906; 0.5214 0.7595 0.5061; 0.3244 0.6780 0.7553; 0.6810 0.9973 0.9835; 0.6750 0.1607 0.2619; 0.8308 0.4188 0.2560; 0.8276 0.7549 0.9901; 0.6705 0.6636 0.2405", "N": "0.9996 0.9743 0.1671; 0.1849 0.2299 0.1737; 0.9868 0.1706 0.4565; 0.1299 0.4092 0.4521; 0.9994 0.0088 0.6871; 0.1384 0.2563 0.6891; 0.9987 0.1687 0.9383; 0.1664 0.3908 0.9361; 0.9973 0.5252 0.1845; 0.1481 0.7605 0.2364; 0.9760 0.6481 0.4503; 0.1375 0.9482 0.4298; 0.9947 0.4998 0.7063; 0.1384 0.7629 0.7017; 0.9947 0.6674 0.9203; 0.1536 0.9368 0.9255; 0.3414 0.0046 0.2318; 0.4916 0.2509 0.2133; 0.3286 0.2030 0.4515; 0.5331 0.4085 0.4556; 0.3354 0.9671 0.6869; 0.5202 0.2328 0.6876; 0.3264 0.1674 0.9355; 0.5079 0.4240 0.9342; 0.3469 0.4877 0.2310; 0.5095 0.7775 0.1820; 0.3352 0.6751 0.4605; 0.5359 0.9354 0.4312; 0.3098 0.4931 0.7052; 0.5238 0.7497 0.7095; 0.3309 0.6827 0.9769; 0.5043 0.9007 0.9287; 0.6886 0.9843 0.1940; 0.8427 0.2503 0.1693; 0.6812 0.1650 0.4693; 0.8345 0.4084 0.4682; 0.6753 0.9965 0.6952; 0.8344 0.2516 0.6999; 0.6854 0.1730 0.9259; 0.8056 0.4056 0.9316; 0.6451 0.4835 0.1782; 0.8530 0.7552 0.2001; 0.6874 0.6517 0.4471; 0.8399 0.9140 0.4475; 0.6941 0.5149 0.6902; 0.8316 0.7538 0.6939; 0.6490 0.6528 0.9439; 0.8606 0.9249 0.9147"}}, "run_times": ["one phase's search with PET-MAD, and its r²SCAN+rVV10 relaxations in our DFT code, 3 runs (96 atoms): 243 to 671 s each on 4 vCPUs (AMD EPYC).", "one phase's search with PET-MAD, and its r²SCAN+rVV10 relaxations in our DFT code, 3 runs (96 atoms): 157 to 593 s each on 8 vCPUs (AMD EPYC).", "one route's r²SCAN+rVV10 relaxations and elastic bands in our DFT code, with starts and steps from PET-MAD (96 atoms): 1,360 s on 8 vCPUs (AMD EPYC).", "r²SCAN+rVV10 single points in our DFT code, with a search for lower electronic states and Bader charges (96 atoms): 449 s on 16 vCPUs (AMD EPYC).", "the phases, bands and saddle relaxed again in r²SCAN, in our DFT code, with steps from PET-MAD (96 atoms): 744 s on 8 vCPUs (AMD EPYC).", "r²SCAN single points in our DFT code, with a search for lower electronic states (96 atoms): 350 s on 16 vCPUs (Intel Xeon).", "the phases, bands and saddle relaxed again in PBEsol, in our DFT code, with steps from PET-MAD (96 atoms): 561 s on 8 vCPUs (AMD EPYC).", "PBEsol single points in our DFT code, with a search for lower electronic states (96 atoms): 139 s on 16 vCPUs (AMD EPYC).", "the phases, bands and saddle relaxed again in LDA, in our DFT code, with steps from PET-MAD (96 atoms): 541 s on 8 vCPUs (AMD EPYC).", "LDA single points in our DFT code, with a search for lower electronic states (96 atoms): 118 s on 16 vCPUs (AMD EPYC).", "HSE06 single points in our DFT code, with a search for lower electronic states (96 atoms): 81 s on one H200."]}